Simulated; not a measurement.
{"series": "Responses to fields and strains: ZrO2 with n Ge on cation sites, in a cell of 32 formula units, stress-free", "what_changes": "the number n", "about": "These values are gathered from the members' own records, and the series may have further members that aren't given here. A pair of members is compared in the methods that have both. The methods disagree on it if two put it in opposite orders, each by more than any stated margin, and it's otherwise too close to tell if one is within that margin. Signs are counted likewise. A percentage is null where the mean size is within the margin. Agreement between methods doesn't show that they're right.", "quantities": [{"quantity": "the polar phase's mean static permittivity", "methods_and_checks": ["DFT, for one domain at 0 K, from structures that the learned potential PET-MAD proposed. Each functional has its own relaxations. Against measurements, the static permittivity of stress-free cells in r²SCAN+rVV10 had errors of −31 to +145% (8 values) in HfO2 and its alloys and −11 to +27% (6 values) in ZrO2 and its alloys."], "members": [{"member": "n = 0 (Zr32O64)", "r²SCAN+rVV10": 25.0, "r²SCAN": 25.8, "PBEsol": 26.4, "LDA": 24.5, "HSE06": 24.8}, {"member": "n = 1 (Zr31GeO64)", "r²SCAN+rVV10": 25.4, "r²SCAN": 26.4, "PBEsol": 26.7, "LDA": 24.8, "HSE06": 25.4}, {"member": "n = 2 (Zr30Ge2O64)", "r²SCAN+rVV10": 27.0, "r²SCAN": 28.1, "PBEsol": 28.0, "LDA": 25.9, "HSE06": 27.1}, {"member": "n = 3 (Zr29Ge3O64)", "note": "In r²SCAN+rVV10, r²SCAN and HSE06 the polar cell lies 26 to 31% of the way from the pure phase to the tetragonal phase, so its piezoelectric constants can be far from an undistorted one's.", "r²SCAN+rVV10": 31.7, "r²SCAN": 33.6, "PBEsol": 30.7, "LDA": 29.2, "HSE06": 31.8}, {"member": "n = 4 (Zr28Ge4O64)", "note": "No value in r²SCAN+rVV10. It relaxed to a structure nearer to the tetragonal phase."}, {"member": "n = 6 (Zr26Ge6O64)", "note": "No value in r²SCAN+rVV10. It relaxed to a structure nearer to the tetragonal phase."}, {"member": "n = 8 (Zr24Ge8O64)", "note": "No value in r²SCAN+rVV10. It relaxed to a structure nearer to the tetragonal phase."}, {"member": "n = 12 (Zr20Ge12O64)", "note": "No value in r²SCAN+rVV10. It relaxed to a structure nearer to the Pbcn phase."}], "agreement": {"margin": 0.3, "all methods": {"on_each_member's_sign": {"agree": 4, "disagree": 0}, "on_each_pair's_order": {"agree": 5, "disagree": 0, "too_close_to_tell": 1}}, "r²SCAN against r²SCAN+rVV10": {"on_each_member's_sign": {"agree": 4, "disagree": 0}, "on_each_pair's_order": {"agree": 6, "disagree": 0}, "mean_difference": 1.2, "mean_absolute_difference_as_percent_of_the_mean_size": 4.4, "mean_absolute_difference_in_changes_between_members_as_percent_of_their_mean_size": 15.7}, "PBEsol against r²SCAN+rVV10": {"on_each_member's_sign": {"agree": 4, "disagree": 0}, "on_each_pair's_order": {"agree": 5, "disagree": 0, "too_close_to_tell": 1}, "mean_difference": 0.675, "mean_absolute_difference_as_percent_of_the_mean_size": 4.3, "mean_absolute_difference_in_changes_between_members_as_percent_of_their_mean_size": 34.6}, "LDA against r²SCAN+rVV10": {"on_each_member's_sign": {"agree": 4, "disagree": 0}, "on_each_pair's_order": {"agree": 5, "disagree": 0, "too_close_to_tell": 1}, "mean_difference": -1.17, "mean_absolute_difference_as_percent_of_the_mean_size": 4.3, "mean_absolute_difference_in_changes_between_members_as_percent_of_their_mean_size": 30.0}, "HSE06 against r²SCAN+rVV10": {"on_each_member's_sign": {"agree": 4, "disagree": 0}, "on_each_pair's_order": {"agree": 6, "disagree": 0}, "mean_difference": 0.0, "mean_absolute_difference_as_percent_of_the_mean_size": 0.4, "mean_absolute_difference_in_changes_between_members_as_percent_of_their_mean_size": 4.6}}}, {"quantity": "the polar phase's e33, in C/m²", "methods_and_checks": ["DFT, for one domain at 0 K, from structures that the learned potential PET-MAD proposed. Each functional has its own relaxations. Signs are for an axis along the polarisation, as counted from the fluorite structure. This quantity wasn't checked against measurements in HfO2 or ZrO2."], "members": [{"member": "n = 0 (Zr32O64)", "r²SCAN+rVV10": -1.66, "r²SCAN": -1.48, "PBEsol": -1.56, "LDA": -1.78, "HSE06": -1.41}, {"member": "n = 1 (Zr31GeO64)", "r²SCAN+rVV10": -1.74, "r²SCAN": -1.58, "PBEsol": -1.63, "LDA": -1.83, "HSE06": -1.51}, {"member": "n = 2 (Zr30Ge2O64)", "r²SCAN+rVV10": -1.89, "r²SCAN": -1.75, "PBEsol": -1.76, "LDA": -1.94, "HSE06": -1.72}, {"member": "n = 3 (Zr29Ge3O64)", "note": "In r²SCAN+rVV10, r²SCAN and HSE06 the polar cell lies 26 to 31% of the way from the pure phase to the tetragonal phase, so its piezoelectric constants can be far from an undistorted one's.", "r²SCAN+rVV10": -2.27, "r²SCAN": -2.18, "PBEsol": -1.84, "LDA": -2.14, "HSE06": -2.17}, {"member": "n = 4 (Zr28Ge4O64)", "note": "No value in r²SCAN+rVV10. It relaxed to a structure nearer to the tetragonal phase."}, {"member": "n = 6 (Zr26Ge6O64)", "note": "No value in r²SCAN+rVV10. It relaxed to a structure nearer to the tetragonal phase."}, {"member": "n = 8 (Zr24Ge8O64)", "note": "No value in r²SCAN+rVV10. It relaxed to a structure nearer to the tetragonal phase."}, {"member": "n = 12 (Zr20Ge12O64)", "note": "No value in r²SCAN+rVV10. It relaxed to a structure nearer to the Pbcn phase."}], "agreement": {"margin": 0.015, "all methods": {"on_each_member's_sign": {"agree": 4, "disagree": 0}, "on_each_pair's_order": {"agree": 6, "disagree": 0}}, "r²SCAN against r²SCAN+rVV10": {"on_each_member's_sign": {"agree": 4, "disagree": 0}, "on_each_pair's_order": {"agree": 6, "disagree": 0}, "mean_difference": 0.142, "mean_absolute_difference_as_percent_of_the_mean_size": 7.5, "mean_absolute_difference_in_changes_between_members_as_percent_of_their_mean_size": 14.6}, "PBEsol against r²SCAN+rVV10": {"on_each_member's_sign": {"agree": 4, "disagree": 0}, "on_each_pair's_order": {"agree": 6, "disagree": 0}, "mean_difference": 0.192, "mean_absolute_difference_as_percent_of_the_mean_size": 10.2, "mean_absolute_difference_in_changes_between_members_as_percent_of_their_mean_size": 51.0}, "LDA against r²SCAN+rVV10": {"on_each_member's_sign": {"agree": 4, "disagree": 0}, "on_each_pair's_order": {"agree": 6, "disagree": 0}, "mean_difference": -0.0325, "mean_absolute_difference_as_percent_of_the_mean_size": 5.2, "mean_absolute_difference_in_changes_between_members_as_percent_of_their_mean_size": 39.9}, "HSE06 against r²SCAN+rVV10": {"on_each_member's_sign": {"agree": 4, "disagree": 0}, "on_each_pair's_order": {"agree": 6, "disagree": 0}, "mean_difference": 0.188, "mean_absolute_difference_as_percent_of_the_mean_size": 9.9, "mean_absolute_difference_in_changes_between_members_as_percent_of_their_mean_size": 25.8}}}, {"quantity": "the polar phase's d33 with its plane clamped, in pm/V", "methods_and_checks": ["DFT, for one domain at 0 K, from structures that the learned potential PET-MAD proposed. Each functional has its own relaxations. Signs are for an axis along the polarisation, as counted from the fluorite structure. This quantity wasn't checked against measurements in HfO2 or ZrO2."], "members": [{"member": "n = 0 (Zr32O64)", "r²SCAN+rVV10": -4.43, "r²SCAN": -3.9, "PBEsol": -4.29, "LDA": -4.76, "HSE06": -3.56}, {"member": "n = 1 (Zr31GeO64)", "r²SCAN+rVV10": -4.6, "r²SCAN": -4.14, "PBEsol": -4.46, "LDA": -4.87, "HSE06": -3.83}, {"member": "n = 2 (Zr30Ge2O64)", "r²SCAN+rVV10": -4.96, "r²SCAN": -4.59, "PBEsol": -4.78, "LDA": -5.09, "HSE06": -4.4}, {"member": "n = 3 (Zr29Ge3O64)", "note": "In r²SCAN+rVV10, r²SCAN and HSE06 the polar cell lies 26 to 31% of the way from the pure phase to the tetragonal phase, so its piezoelectric constants can be far from an undistorted one's. The polar phase's softest strain has a modulus of 35 GPa in r²SCAN+rVV10, 22 GPa in r²SCAN, 40 GPa in PBEsol, 54 GPa in LDA and 16 GPa in HSE06, so the constants d that involve it are uncertain.", "r²SCAN+rVV10": -6.6, "r²SCAN": -7.66, "PBEsol": -4.92, "LDA": -5.51, "HSE06": -8.21}, {"member": "n = 4 (Zr28Ge4O64)", "note": "No value in r²SCAN+rVV10. It relaxed to a structure nearer to the tetragonal phase."}, {"member": "n = 6 (Zr26Ge6O64)", "note": "No value in r²SCAN+rVV10. It relaxed to a structure nearer to the tetragonal phase."}, {"member": "n = 8 (Zr24Ge8O64)", "note": "No value in r²SCAN+rVV10. It relaxed to a structure nearer to the tetragonal phase."}, {"member": "n = 12 (Zr20Ge12O64)", "note": "No value in r²SCAN+rVV10. It relaxed to a structure nearer to the Pbcn phase."}], "agreement": {"margin": 0.05, "all methods": {"on_each_member's_sign": {"agree": 4, "disagree": 0}, "on_each_pair's_order": {"agree": 6, "disagree": 0}}, "r²SCAN against r²SCAN+rVV10": {"on_each_member's_sign": {"agree": 4, "disagree": 0}, "on_each_pair's_order": {"agree": 6, "disagree": 0}, "mean_difference": 0.075, "mean_absolute_difference_as_percent_of_the_mean_size": 11.8, "mean_absolute_difference_in_changes_between_members_as_percent_of_their_mean_size": 70.7}, "PBEsol against r²SCAN+rVV10": {"on_each_member's_sign": {"agree": 4, "disagree": 0}, "on_each_pair's_order": {"agree": 6, "disagree": 0}, "mean_difference": 0.535, "mean_absolute_difference_as_percent_of_the_mean_size": 10.4, "mean_absolute_difference_in_changes_between_members_as_percent_of_their_mean_size": 67.8}, "LDA against r²SCAN+rVV10": {"on_each_member's_sign": {"agree": 4, "disagree": 0}, "on_each_pair's_order": {"agree": 6, "disagree": 0}, "mean_difference": 0.09, "mean_absolute_difference_as_percent_of_the_mean_size": 8.8, "mean_absolute_difference_in_changes_between_members_as_percent_of_their_mean_size": 64.0}, "HSE06 against r²SCAN+rVV10": {"on_each_member's_sign": {"agree": 4, "disagree": 0}, "on_each_pair's_order": {"agree": 6, "disagree": 0}, "mean_difference": 0.147, "mean_absolute_difference_as_percent_of_the_mean_size": 18.5, "mean_absolute_difference_in_changes_between_members_as_percent_of_their_mean_size": 111.4}}}, {"quantity": "the tetragonal phase's mean static permittivity", "methods_and_checks": ["DFT, for one domain at 0 K, from structures that the learned potential PET-MAD proposed. Each functional has its own relaxations. Against measurements, the static permittivity of stress-free cells in r²SCAN+rVV10 had errors of −31 to +145% (8 values) in HfO2 and its alloys and −11 to +27% (6 values) in ZrO2 and its alloys."], "members": [{"member": "n = 0 (Zr32O64)", "r²SCAN+rVV10": 48.7, "r²SCAN": 56.8, "PBEsol": 51.5, "LDA": 40.2, "HSE06": 52.3}, {"member": "n = 1 (Zr31GeO64)", "r²SCAN+rVV10": 42.0, "r²SCAN": 48.1, "PBEsol": 44.0, "LDA": 34.7, "HSE06": 45.1}, {"member": "n = 2 (Zr30Ge2O64)", "r²SCAN+rVV10": 39.3, "r²SCAN": 44.5, "PBEsol": 41.4, "LDA": 33.5, "HSE06": 43.3}, {"member": "n = 3 (Zr29Ge3O64)", "note": "Its own record lists a doubt. In r²SCAN+rVV10 the tetragonal cell would deform if it were wholly free, so its permittivity is only that of a held cell. The other methods weren't tested for that.", "PBEsol": 34.8, "LDA": 30.7, "HSE06": 42.2}, {"member": "n = 4 (Zr28Ge4O64)", "note": "In every method the tetragonal cell has distorted with the cell's own period, and only 50 to 79% of the Hf and Zr that could have eight bonds keep them. That can halve its permittivity.", "r²SCAN+rVV10": 35.7, "r²SCAN": 39.0, "PBEsol": 37.4, "LDA": 35.2, "HSE06": 34.5}, {"member": "n = 6 (Zr26Ge6O64)", "note": "In r²SCAN and HSE06 the tetragonal cell has distorted with the cell's own period, and only 50 to 69% of the Hf and Zr that could have eight bonds keep them. That can halve its permittivity. The other methods are in a less distorted form. The tetragonal phase's atoms moved further after its cell was relaxed, which leaves a stress of 0.8 GPa in r²SCAN.", "r²SCAN+rVV10": 30.8, "r²SCAN": 31.6, "PBEsol": 33.6, "LDA": 31.7, "HSE06": 27.7}, {"member": "n = 8 (Zr24Ge8O64)", "note": "In every method the tetragonal cell has distorted with the cell's own period, and only 54 to 67% of the Hf and Zr that could have eight bonds keep them. That can halve its permittivity.", "r²SCAN+rVV10": 30.2, "r²SCAN": 30.3, "PBEsol": 32.9, "LDA": 31.5, "HSE06": 30.2}, {"member": "n = 12 (Zr20Ge12O64)", "note": "No value in r²SCAN+rVV10. It relaxed to a structure nearer to the Pbcn phase."}]}, {"quantity": "the monoclinic phase's mean static permittivity", "methods_and_checks": ["DFT, for one domain at 0 K, from structures that the learned potential PET-MAD proposed. Each functional has its own relaxations. Against measurements, the static permittivity of stress-free cells in r²SCAN+rVV10 had errors of −31 to +145% (8 values) in HfO2 and its alloys and −11 to +27% (6 values) in ZrO2 and its alloys."], "members": [{"member": "n = 0 (Zr32O64)", "r²SCAN+rVV10": 19.8, "r²SCAN": 20.1, "PBEsol": 20.6, "LDA": 19.5, "HSE06": 19.2}, {"member": "n = 1 (Zr31GeO64)", "r²SCAN+rVV10": 19.7, "r²SCAN": 20.1, "PBEsol": 20.6, "LDA": 19.5, "HSE06": 19.2}, {"member": "n = 2 (Zr30Ge2O64)", "r²SCAN+rVV10": 19.7, "r²SCAN": 20.3, "PBEsol": 20.5, "LDA": 19.4, "HSE06": 19.2}, {"member": "n = 3 (Zr29Ge3O64)", "note": "In r²SCAN+rVV10 the monoclinic cell lies 25% of the way from the pure phase to the polar phase, so its permittivity can be far from an undistorted one's.", "r²SCAN+rVV10": 19.9, "r²SCAN": 20.0, "PBEsol": 20.4, "LDA": 19.2, "HSE06": 19.1}, {"member": "n = 4 (Zr28Ge4O64)", "note": "In r²SCAN+rVV10, r²SCAN, LDA and HSE06 the monoclinic cell lies 29 to 37% of the way from the pure phase to the tetragonal phase, so its permittivity can be far from an undistorted one's.", "r²SCAN+rVV10": 20.6, "r²SCAN": 20.6, "PBEsol": 20.6, "LDA": 19.9, "HSE06": 20.0}, {"member": "n = 6 (Zr26Ge6O64)", "note": "In r²SCAN+rVV10, r²SCAN, PBEsol and HSE06 the monoclinic cell lies 25 to 36% of the way from the pure phase to the polar phase or the tetragonal phase, so its permittivity can be far from an undistorted one's.", "r²SCAN+rVV10": 20.1, "r²SCAN": 19.7, "PBEsol": 20.7, "LDA": 20.4, "HSE06": 18.9}, {"member": "n = 8 (Zr24Ge8O64)", "note": "In every method the monoclinic cell lies 28 to 35% of the way from the pure phase to the polar phase, so its permittivity can be far from an undistorted one's.", "r²SCAN+rVV10": 22.7, "r²SCAN": 22.1, "PBEsol": 23.6, "LDA": 22.3, "HSE06": 20.6}, {"member": "n = 12 (Zr20Ge12O64)", "note": "No value in r²SCAN+rVV10. It relaxed to a structure nearer to the Pbcn phase."}], "agreement": {"margin": 0.2, "all methods": {"on_each_member's_sign": {"agree": 7, "disagree": 0}, "on_each_pair's_order": {"agree": 6, "disagree": 5, "too_close_to_tell": 10}}, "r²SCAN against r²SCAN+rVV10": {"on_each_member's_sign": {"agree": 7, "disagree": 0}, "on_each_pair's_order": {"agree": 11, "disagree": 3, "too_close_to_tell": 7}, "mean_difference": 0.0571, "mean_absolute_difference_as_percent_of_the_mean_size": 1.7, "mean_absolute_difference_in_changes_between_members_as_percent_of_their_mean_size": 49.5}, "PBEsol against r²SCAN+rVV10": {"on_each_member's_sign": {"agree": 7, "disagree": 0}, "on_each_pair's_order": {"agree": 6, "disagree": 0, "too_close_to_tell": 15}, "mean_difference": 0.643, "mean_absolute_difference_as_percent_of_the_mean_size": 3.2, "mean_absolute_difference_in_changes_between_members_as_percent_of_their_mean_size": 33.3}, "LDA against r²SCAN+rVV10": {"on_each_member's_sign": {"agree": 7, "disagree": 0}, "on_each_pair's_order": {"agree": 13, "disagree": 1, "too_close_to_tell": 7}, "mean_difference": -0.329, "mean_absolute_difference_as_percent_of_the_mean_size": 2.0, "mean_absolute_difference_in_changes_between_members_as_percent_of_their_mean_size": 36.9}, "HSE06 against r²SCAN+rVV10": {"on_each_member's_sign": {"agree": 7, "disagree": 0}, "on_each_pair's_order": {"agree": 11, "disagree": 3, "too_close_to_tell": 7}, "mean_difference": -0.9, "mean_absolute_difference_as_percent_of_the_mean_size": 4.4, "mean_absolute_difference_in_changes_between_members_as_percent_of_their_mean_size": 57.7}}}]}